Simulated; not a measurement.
{"material": "amorphous Y₀.₆Hf₀.₄O₁.₇ on monolayer MoS₂", "family": "amorphous insulators on monolayer channels", "design": {"channel": "MoS2", "host": "Y", "guest": "Hf", "share": 0.4, "nitrogen": 0}, "what": "one periodic stack of amorphous Y₀.₆Hf₀.₄O₁.₇ and monolayer MoS₂, with two interfaces", "formula": "Hf16Mo12Y24H8O72S24", "method": "A stack is periodic, with one perfect trigonal prismatic sheet of 12 formula units between the two faces of a film of the insulator. The film was melted and quenched alone by the learned potential PET-MAD, with every mass set to 25 u, and four hydrogens on each face, which extra anions balance (two H₂O in an oxide). Restraints kept it within 21 Å, the anions apart, and each hydrogen on an anion near its face. That potential, with D3's dispersion, laid the sheet on the film and set the stack's height. Then r²SCAN+rVV10 relaxed its atoms for up to about eight steps at Γ, and r²SCAN at one other k-point lined up the sheet and the film's middle by the potentials at their atoms. The insulator's edges are medians over 6 cells of the glass alone, which PET-MAD quenched and r²SCAN relaxed. They are from PBE0 with 1/ε∞ of exact exchange, in one snapshot of PET-MAD's zero-point and 300 K vibrations. The sheet is cut from the 2H crystal, as r²SCAN+rVV10 relaxes that. Its edges are the free sheet's in HSE06, each moved as spin–orbit coupling moves r²SCAN's. The code is our DFT code, but for the crystal, the spin–orbit shifts and the glass's ε∞, which are VASP's.", "check_against_measurements": {"summary": "This method failed its check, against 20 barriers for holes by photoemission on MoS₂ and WS₂ of one or more layers. A change of insulator was 1.31 eV off (root mean square), where 0.5 was allowed and predicting no change gives 1.28. The values were 1.0 eV off, and the worst, one each of TiO₂ and ZnO, 2.5 eV. Three changes of channel on silica were 0.95 eV off, against 0.57. Six conduction edges by internal photoemission were from 0.4 eV too low to 1.4 eV too high. These figures are from before hydrogen was tethered to the anions in the melt. The channel's gap, which the barrier for electrons subtracts, is unchecked, as are the density, the permittivity and the bonds.", "properties": {}}, "caveats": ["The barriers rest on the dipoles of the film's faces, which the potential and the assumed amount of hydrogen set, and the standard errors leave that out. The potential feels no long-range field, and nothing keeps a film unpolarised. So a stack's barriers are for the film's middle, between faces whose own can differ by 2 eV. An insulator that is grown on a sheet may meet it quite differently, and its screening of the sheet's gap isn't included.", "A stack has a gap if r²SCAN gives it over 0.3 eV at its one k-point. The others are averaged in, and the mean is unsound if they are the majority.", "By our own rule, a cell is partly crystallised if its cations' strongest Bragg peak is over half a perfect crystal's. Glassy ones have 0.15 to 0.4 of it, and some lie between.", "The hybrid's gaps of these glasses can miss those of real films by about 2 eV either way. Silica's is 9.9 eV against a measured 8.9 (Afanas'ev and Stesmans, 2000).", "The quick quench leaves defects in some films, such as molecules of water, or silicon with under four anions."], "this_stack": {"electron_barrier_ev": 3.487, "hole_barrier_ev": 0.419, "r2scan_gap_at_one_k_point_ev": 1.356}, "mean_of_all_stacks": {"electron_barrier_ev": 3.19, "hole_barrier_ev": 0.718, "percent_with_a_gap": 100.0}, "partly_crystallised": false, "strongest_bragg_peak_of_the_cations": 0.353, "closest_pair_across_without_hydrogen": {"atoms": "S–O", "angstrom": 2.89}, "hydrogens_on_no_anion": 0, "oxygens_with_two_or_more_hydrogens": 1, "quench_ps": 14.4, "structure_from_learned_potential": {"lattice_angstrom": [[11.0, 0.0, 0.0], [-5.5, 9.526, 0.0], [0.0, 0.0, 24.422]], "sites_fractional": [["Mo", 0.1641, 0.6688, 0.0617], ["S", 0.8307, 0.3353, 0.9979], ["S", 0.8318, 0.332, 0.1241], ["Mo", 0.3304, 0.0016, 0.062], ["S", 0.9969, 0.6681, 0.9986], ["S", 0.9981, 0.6685, 0.126], ["Mo", 0.1633, 0.1678, 0.0616], ["S", 0.8328, 0.8358, 0.9976], ["S", 0.8298, 0.8358, 0.1248], ["Mo", 0.3297, 0.501, 0.0603], ["S", 0.9981, 0.1683, 0.9974], ["S", 0.9965, 0.1676, 0.1249], ["Mo", 0.497, 0.8371, 0.0599], ["S", 0.163, 0.5023, 0.9973], ["S", 0.1647, 0.5019, 0.1249], ["Mo", 0.4956, 0.3333, 0.0619], ["S", 0.1639, 0.0011, 0.9986], ["S", 0.1639, 0.0025, 0.1258], ["Mo", 0.6647, 0.6692, 0.0603], ["S", 0.3304, 0.3333, 0.9975], ["S", 0.3296, 0.3361, 0.1249], ["Mo", 0.8306, 0.002, 0.0609], ["S", 0.4975, 0.6683, 0.9961], ["S", 0.4975, 0.6713, 0.1219], ["Mo", 0.6631, 0.1672, 0.0611], ["S", 0.3287, 0.8357, 0.9975], ["S", 0.3316, 0.8353, 0.1249], ["Mo", 0.8308, 0.5009, 0.0623], ["S", 0.4961, 0.1678, 0.998], ["S", 0.4978, 0.1685, 0.1256], ["Mo", 0.9976, 0.8351, 0.0622], ["S", 0.6633, 0.4987, 0.9987], ["S", 0.6613, 0.5029, 0.1247], ["Mo", 0.9982, 0.3343, 0.061], ["S", 0.6647, 0.0031, 0.9969], ["S", 0.6634, 0.001, 0.1243], ["O", 0.3558, 0.5663, 0.6955], ["O", 0.588, 0.7672, 0.7921], ["Y", 0.8008, 0.1789, 0.5012], ["Y", 0.8989, 0.7774, 0.627], ["Y", 0.2508, 0.8089, 0.3262], ["O", 0.2011, 0.9776, 0.693], ["O", 0.3666, 0.8728, 0.6028], ["Y", 0.5277, 0.5676, 0.84], ["Y", 0.3475, 0.5352, 0.5361], ["O", 0.5154, 0.7065, 0.5867], ["Y", 0.2789, 0.6376, 0.775], ["O", 0.1685, 0.07, 0.7967], ["O", 0.5441, 0.6418, 0.4846], ["Y", 0.4742, 0.4499, 0.6631], ["Y", 0.5839, 0.3226, 0.7667], ["Y", 0.8648, 0.701, 0.3488], ["O", 0.4043, 0.8594, 0.8179], ["O", 0.5596, 0.3651, 0.3312], ["O", 0.8077, 0.3969, 0.7316], ["O", 0.6524, 0.9304, 0.4871], ["Hf", 0.2626, 0.2861, 0.7981], ["O", 0.7636, 0.4303, 0.2322], ["O", 0.3093, 0.4271, 0.4553], ["Hf", 0.7828, 0.908, 0.4163], ["Y", 0.6672, 0.2805, 0.3823], ["Y", 0.4111, 0.064, 0.6474], ["Y", 0.2893, 0.5889, 0.4065], ["O", 0.4187, 0.2388, 0.413], ["O", 0.7851, 0.239, 0.3236], ["O", 0.8213, 0.9238, 0.5924], ["Y", 0.1368, 0.1254, 0.5695], ["O", 0.0635, 0.1529, 0.6495], ["O", 0.9968, 0.6452, 0.6461], ["Hf", 0.6888, 0.7814, 0.5365], ["O", 0.9112, 0.2795, 0.6664], ["O", 0.7304, 0.9325, 0.3304], ["O", 0.4561, 0.5886, 0.2425], ["O", 0.0643, 0.2291, 0.7573], ["O", 0.858, 0.8686, 0.4843], ["O", 0.3705, 0.8295, 0.7138], ["O", 0.756, 0.0979, 0.7529], ["O", 0.1645, 0.2389, 0.3493], ["Hf", 0.4438, 0.8904, 0.4705], ["Y", 0.0584, 0.872, 0.4669], ["Hf", 0.7566, 0.4895, 0.5144], ["Hf", 0.0925, 0.0675, 0.7172], ["O", 0.4904, 0.0927, 0.7496], ["O", 0.5505, 0.3713, 0.5031], ["O", 0.2952, 0.4767, 0.8245], ["O", 0.7692, 0.5658, 0.436], ["Hf", 0.9715, 0.5377, 0.4271], ["O", 0.307, 0.0258, 0.3194], ["O", 0.7893, 0.3602, 0.5665], ["O", 0.441, 0.3299, 0.8321], ["Hf", 0.4128, 0.7422, 0.6464], ["O", 0.3555, 0.1446, 0.5739], ["O", 0.9884, 0.6298, 0.5022], ["Y", 0.9101, 0.1446, 0.3232], ["Hf", 0.5805, 0.7303, 0.3114], ["Y", 0.1614, 0.7332, 0.5658], ["O", 0.5765, 0.5254, 0.7565], ["O", 0.3529, 0.3044, 0.2624], ["O", 0.3006, 0.3735, 0.6002], ["O", 0.4214, 0.55, 0.3492], ["O", 0.7122, 0.6692, 0.2809], ["O", 0.9566, 0.914, 0.3869], ["Hf", 0.5555, 0.9346, 0.7608], ["Hf", 0.9212, 0.2909, 0.7589], ["Y", 0.2447, 0.4242, 0.2834], ["O", 0.8754, 0.1245, 0.4174], ["O", 0.3159, 0.2805, 0.7219], ["O", 0.7595, 0.6447, 0.558], ["Hf", 0.4004, 0.1582, 0.4923], ["O", 0.8042, 0.354, 0.4578], ["O", 0.6748, 0.6467, 0.6593], ["O", 0.9329, 0.3475, 0.8375], ["O", 0.0258, 0.3112, 0.2623], ["O", 0.011, 0.218, 0.5248], ["O", 0.0825, 0.7401, 0.3965], ["O", 0.125, 0.7158, 0.7796], ["O", 0.0286, 0.7107, 0.2805], ["Hf", 0.7048, 0.7318, 0.7317], ["O", 0.8904, 0.9208, 0.7057], ["O", 0.3011, 0.6898, 0.4944], ["O", 0.0836, 0.4859, 0.731], ["O", 0.8647, 0.6938, 0.7445], ["O", 0.0704, 0.8864, 0.5666], ["Y", 0.2719, 0.9384, 0.7786], ["Y", 0.149, 0.3955, 0.6571], ["O", 0.6417, 0.1109, 0.634], ["Y", 0.8041, 0.0424, 0.6583], ["O", 0.4053, 0.8256, 0.3953], ["O", 0.1879, 0.1098, 0.4807], ["Hf", 0.9742, 0.6055, 0.7261], ["O", 0.0742, 0.4353, 0.4249], ["O", 0.6106, 0.8535, 0.6908], ["Hf", 0.3369, 0.2093, 0.3349], ["O", 0.7113, 0.6063, 0.8826], ["O", 0.8621, 0.4938, 0.3556], ["O", 0.4585, 0.8252, 0.283], ["O", 0.179, 0.574, 0.3221], ["O", 0.2891, 0.9322, 0.4886], ["O", 0.6699, 0.7115, 0.3838], ["O", 0.225, 0.5862, 0.6045], ["O", 0.7155, 0.3831, 0.8462], ["Y", 0.1079, 0.2411, 0.4419], ["Y", 0.5776, 0.4551, 0.2504], ["Y", 0.9445, 0.4502, 0.2828], ["O", 0.5561, 0.1116, 0.4675], ["Y", 0.5317, 0.4917, 0.4237], ["O", 0.5715, 0.3123, 0.6679], ["Hf", 0.7504, 0.3126, 0.6448], ["H", 0.0173, 0.7452, 0.2458], ["H", 0.7606, 0.3864, 0.1977], ["H", 0.4622, 0.6392, 0.2093], ["H", 0.524, 0.9248, 0.2836], ["H", 0.0036, 0.3733, 0.8651], ["H", 0.8042, 0.3825, 0.8504], ["H", 0.7926, 0.674, 0.9021], ["H", 0.7216, 0.4665, 0.8655]]}, "structure_after_r2scan": {"lattice_angstrom": [[11.0, 0.0, 0.0], [-5.5, 9.526, 0.0], [0.0, 0.0, 24.422]], "sites_fractional": [["Mo", 0.1329, 0.647, 0.0441], ["S", 0.7996, 0.314, 0.9806], ["S", 0.7997, 0.3126, 0.1082], ["Mo", 0.2996, 0.9801, 0.0445], ["S", 0.965, 0.6461, 0.9806], ["S", 0.9667, 0.6469, 0.1086], ["Mo", 0.1324, 0.1467, 0.0448], ["S", 0.7996, 0.8144, 0.9813], ["S", 0.7995, 0.8138, 0.1087], ["Mo", 0.2994, 0.48, 0.0438], ["S", 0.9663, 0.1469, 0.9804], ["S", 0.9661, 0.1473, 0.1087], ["Mo", 0.4663, 0.8141, 0.0434], ["S", 0.1326, 0.4801, 0.9801], ["S", 0.1336, 0.4807, 0.1082], ["Mo", 0.4652, 0.3127, 0.0453], ["S", 0.1327, 0.9802, 0.9807], ["S", 0.1331, 0.9801, 0.1086], ["Mo", 0.6331, 0.6465, 0.0446], ["S", 0.2993, 0.3124, 0.9805], ["S", 0.2984, 0.3142, 0.1087], ["Mo", 0.7996, 0.9809, 0.0447], ["S", 0.4675, 0.6463, 0.9794], ["S", 0.4657, 0.6477, 0.1073], ["Mo", 0.6326, 0.1467, 0.0443], ["S", 0.299, 0.814, 0.9799], ["S", 0.3001, 0.8131, 0.108], ["Mo", 0.7989, 0.4799, 0.045], ["S", 0.466, 0.1475, 0.9805], ["S", 0.4662, 0.1461, 0.1088], ["Mo", 0.9662, 0.8134, 0.0447], ["S", 0.6308, 0.4778, 0.9815], ["S", 0.6318, 0.4801, 0.1094], ["Mo", 0.9666, 0.3136, 0.0444], ["S", 0.6338, 0.9814, 0.98], ["S", 0.6318, 0.9796, 0.1082], ["O", 0.3704, 0.5791, 0.7019], ["O", 0.5957, 0.7748, 0.7971], ["Y", 0.8019, 0.1817, 0.506], ["Y", 0.9097, 0.772, 0.6367], ["Y", 0.2514, 0.8099, 0.3303], ["O", 0.2084, 0.9845, 0.7003], ["O", 0.3703, 0.8822, 0.6103], ["Y", 0.5448, 0.5796, 0.844], ["Y", 0.368, 0.5488, 0.5427], ["O", 0.5326, 0.7444, 0.5883], ["Y", 0.2936, 0.647, 0.7809], ["O", 0.1809, 0.0779, 0.8055], ["O", 0.5678, 0.6387, 0.4959], ["Y", 0.4853, 0.4566, 0.6709], ["Y", 0.5958, 0.33, 0.7723], ["Y", 0.866, 0.7003, 0.3561], ["O", 0.4153, 0.8686, 0.8247], ["O", 0.5635, 0.3679, 0.3369], ["O", 0.8209, 0.4051, 0.7378], ["O", 0.6599, 0.9324, 0.4905], ["Hf", 0.2771, 0.2933, 0.8068], ["O", 0.7647, 0.4292, 0.2299], ["O", 0.3182, 0.437, 0.4616], ["Hf", 0.7899, 0.913, 0.4226], ["Y", 0.6688, 0.2797, 0.3881], ["Y", 0.4169, 0.0742, 0.6527], ["Y", 0.2923, 0.5919, 0.4113], ["O", 0.4177, 0.2409, 0.4181], ["O", 0.7848, 0.2405, 0.3269], ["O", 0.8538, 0.936, 0.5997], ["Y", 0.1137, 0.1017, 0.574], ["O", 0.0822, 0.1647, 0.6567], ["O", 0.0103, 0.6391, 0.6489], ["Hf", 0.7079, 0.7894, 0.545], ["O", 0.924, 0.2871, 0.6725], ["O", 0.737, 0.9359, 0.3353], ["O", 0.4623, 0.5925, 0.2448], ["O", 0.0822, 0.2415, 0.7648], ["O", 0.8719, 0.882, 0.4908], ["O", 0.3813, 0.8393, 0.7203], ["O", 0.7676, 0.1099, 0.76], ["O", 0.1697, 0.245, 0.3542], ["Hf", 0.4514, 0.8953, 0.4738], ["Y", 0.0639, 0.8701, 0.4714], ["Hf", 0.7645, 0.4942, 0.5195], ["Hf", 0.1033, 0.078, 0.725], ["O", 0.5001, 0.1019, 0.7562], ["O", 0.5593, 0.3715, 0.5067], ["O", 0.3116, 0.4875, 0.8312], ["O", 0.7796, 0.5748, 0.441], ["Hf", 0.9757, 0.5381, 0.4312], ["O", 0.309, 0.0286, 0.3245], ["O", 0.7956, 0.3629, 0.5711], ["O", 0.4597, 0.3447, 0.8399], ["Hf", 0.4243, 0.755, 0.6518], ["O", 0.3541, 0.1463, 0.5794], ["O", 0.9965, 0.6307, 0.5058], ["Y", 0.9139, 0.1499, 0.3289], ["Hf", 0.5854, 0.7343, 0.3171], ["Y", 0.1715, 0.7368, 0.5698], ["O", 0.5998, 0.54, 0.7621], ["O", 0.3592, 0.3091, 0.2668], ["O", 0.3242, 0.3961, 0.6084], ["O", 0.4247, 0.5535, 0.3535], ["O", 0.7157, 0.6707, 0.2871], ["O", 0.9607, 0.9126, 0.3924], ["Hf", 0.5657, 0.9468, 0.7669], ["Hf", 0.9362, 0.2999, 0.7648], ["Y", 0.2486, 0.4279, 0.2885], ["O", 0.882, 0.1293, 0.4219], ["O", 0.3383, 0.2889, 0.732], ["O", 0.7746, 0.6485, 0.566], ["Hf", 0.4005, 0.1598, 0.4986], ["O", 0.8084, 0.3573, 0.462], ["O", 0.6735, 0.6637, 0.6617], ["O", 0.9528, 0.3615, 0.8437], ["O", 0.0296, 0.3163, 0.2663], ["O", 0.009, 0.2147, 0.53], ["O", 0.088, 0.7402, 0.4002], ["O", 0.1326, 0.7216, 0.7856], ["O", 0.0264, 0.7084, 0.2844], ["Hf", 0.7123, 0.7456, 0.7346], ["O", 0.8992, 0.9373, 0.7168], ["O", 0.3141, 0.6951, 0.498], ["O", 0.0985, 0.4938, 0.7365], ["O", 0.8781, 0.7034, 0.733], ["O", 0.0747, 0.8796, 0.5722], ["Y", 0.2809, 0.9446, 0.7847], ["Y", 0.1647, 0.4083, 0.6616], ["O", 0.6531, 0.1178, 0.6393], ["Y", 0.8179, 0.0518, 0.6636], ["O", 0.4089, 0.8287, 0.3988], ["O", 0.1895, 0.1097, 0.4868], ["Hf", 0.9889, 0.6095, 0.7295], ["O", 0.078, 0.4349, 0.4281], ["O", 0.6227, 0.8678, 0.697], ["Hf", 0.34, 0.2125, 0.3401], ["O", 0.7445, 0.6336, 0.8813], ["O", 0.8632, 0.4928, 0.3603], ["O", 0.4639, 0.8287, 0.2871], ["O", 0.1802, 0.5765, 0.3256], ["O", 0.2952, 0.9342, 0.4938], ["O", 0.6706, 0.7162, 0.3904], ["O", 0.2419, 0.5977, 0.6096], ["O", 0.7353, 0.3965, 0.852], ["Y", 0.1153, 0.2469, 0.4486], ["Y", 0.5832, 0.4574, 0.2571], ["Y", 0.9447, 0.4521, 0.2871], ["O", 0.5609, 0.1154, 0.4713], ["Y", 0.5367, 0.4937, 0.4301], ["O", 0.586, 0.3214, 0.6737], ["Hf", 0.7623, 0.3189, 0.6498], ["H", 0.0111, 0.7451, 0.2509], ["H", 0.7498, 0.3608, 0.2021], ["H", 0.4685, 0.6495, 0.2138], ["H", 0.5285, 0.9285, 0.291], ["H", 0.0359, 0.4057, 0.8659], ["H", 0.8251, 0.397, 0.8549], ["H", 0.838, 0.7113, 0.885], ["H", 0.7483, 0.4868, 0.8667]]}, "definitions": "The barrier for holes is the channel's valence edge less the insulator's, and that for electrons is the insulator's conduction edge less the channel's. By our own rule, the glass's valence edge passes over one filled level for every 20 anions, which in oxides usually puts it 0.2 to 0.7 eV under the highest, and with nitrogen can put it further. Its conduction edge passes over up to as many empty levels that are spread over fewer than ten atoms.", "run_times": ["r²SCAN and HSE06 on the channel in our DFT code, 2 runs (3 to 12 atoms): 8 to 30 s each on 16 vCPUs (AMD EPYC, Intel Xeon).", "melt, quench and vibrations of the glass with PET-MAD, 6 runs (100 atoms): 817 to 2,435 s each on 4 vCPUs (AMD EPYC, Intel Xeon).", "r²SCAN relaxation of the glass in our DFT code, 6 runs (100 atoms): 162 to 617 s each on 16 vCPUs (AMD EPYC, Intel Xeon).", "levels of the glass in our DFT code, once with HSE06 and twice with dielectric-dependent PBE0, 6 runs (100 atoms): 438 to 1,400 s each on 16 vCPUs (AMD EPYC, Intel Xeon).", "melt and quench of the film with PET-MAD, 16 runs (120 atoms): 1,309 to 3,450 s each on 4 vCPUs (AMD EPYC).", "relaxation of the sheet on the film with PET-MAD and D3, 16 runs (156 atoms): 370 to 601 s each on 4 vCPUs (AMD EPYC).", "r²SCAN+rVV10 relaxation of the stack in our DFT code, 16 runs (156 atoms): 68 to 135 s each on 16 vCPUs (AMD EPYC, Intel Xeon)."]}